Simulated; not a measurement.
{"formula": "LaY3Cr4O12", "space_group": "Pm", "property": "Bader charges", "method": {"name": "r²SCAN+U (U = 1 eV on Cr), with Bader's analysis of the density", "program": "our DFT code", "known_error": "In our tests on over 100 crystals, our DFT code's and VASP's mean charges of an element differed by 0.01 e in the median, and by about 0.3 e at most, in perchlorates, where our DFT code's match a calculation with all the electrons."}, "notes": ["A Bader charge is not an oxidation state: in a salt it's usually smaller, and in an alloy it also counts how the atoms share the space.", "Our own script averages the atoms' charges, and gives any maximum of the density on a bond between two like atoms of a non-metal or metalloid to those atoms.", "The remaining notes are on the crystal's structure and ground state.", "In our tests on oxides, the gap in r²SCAN with a U missed measured ones by 0.5 eV on average, and was about as often too wide as too narrow.", "r²SCAN+U can choose the wrong magnetic order, or give one to a crystal that really has none."], "structure": {"cell": {"a": 5.317, "b": 7.621, "c": 5.53, "beta": 90.06}, "sites": [["La", "1a", 0.0008, 0, -0.0003], ["Y", "1a", 0.4741, 0, 0.5125], ["Y", "1b", 0.5067, 0.5, 0.3907], ["Y", "1b", 0.9749, 0.5, 0.8854], ["Cr", "2c", 0.4898, 0.2542, 0.9523], ["Cr", "2c", 0.9928, 0.2534, 0.4504], ["O", "1a", 0.5647, 0, 0.9167], ["O", "1a", 0.8883, 0, 0.4368], ["O", "1b", 0.0952, 0.5, 0.4832], ["O", "1b", 0.3853, 0.5, 0.9903], ["O", "2c", 0.1961, 0.209, 0.7428], ["O", "2c", 0.3006, 0.2021, 0.2573], ["O", "2c", 0.6933, 0.3063, 0.6559], ["O", "2c", 0.7929, 0.3066, 0.1527]], "relaxed_in": "r²SCAN+U (U = 1 eV on Cr)", "starting_structure": "a guess, made by putting other elements into another crystal's structure, and relaxing or resizing it with learned potentials"}, "values": {"mean_charges_e": {"La": 2.13, "Y": 2.24, "Cr": 1.85, "O": -1.35}, "mean_basin_volumes_Å3": {"La": 16.6, "Y": 12.1, "Cr": 7.5, "O": 11.8}}, "ground_state": {"method": "r²SCAN+U", "program": "our DFT code", "energy_above_hull_meV_per_atom": 13, "magnetic_order": "antiferromagnetic"}, "run_times": {"this_property": ["Our DFT code, r²SCAN+U single point with Bader charges (20 atoms, 180 k-points, spin-polarised): 92 s on 16 vCPUs (AMD EPYC)."]}}